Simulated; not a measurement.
{"step": "H in the O vacancy → the vacancy + H on a nearby anion, in a cell of charge +1", "site": "a vacancy of O", "place": "0.7 Å into the amorphous InGa₃Zn₂O₈ from interface 1, amorphous InGa₃Zn₂O₈ under amorphous HfO₂", "stack": "amorphous HfO₂ on amorphous InGa₃Zn₂O₈", "series": ["the reactions of one O vacancy (at O257, a vacancy of O) in a stack of amorphous HfO₂ on amorphous InGa₃Zn₂O₈, by the reagent", "the step H in the O vacancy → the vacancy + H on a nearby anion, in a cell of charge +1, at the O vacancy of amorphous InGa₃Zn₂O₈ in a stack of amorphous HfO₂ on amorphous InGa₃Zn₂O₈, by its depth at interface 1, amorphous InGa₃Zn₂O₈ under amorphous HfO₂", "H in the O vacancy → the vacancy + H on a nearby anion, in a cell of charge +1, at the vacancy that O257 leaves in a stack of amorphous HfO₂ on amorphous InGa₃Zn₂O₈, and in stacks made from the same glass, by the channel's share of In among In and Ga"], "model": "The clean cell has 260 atoms and is 11.0 × 11.0 Å in the plane. It repeats 14 Å of amorphous InGa₃Zn₂O₈ and 12 Å of amorphous HfO₂, with no vacuum. The periodic stack has 14 Å of amorphous InGa₃Zn₂O₈ and 12 Å of amorphous HfO₂, with two abrupt interfaces and no hydrogen. Both glasses were melted and quenched together, with walls to keep their cations from mixing, on the learned potential NEP89, and then annealed on the learned potential PET-MAD, while a restraint kept the layers from polarising along the normal. This one was chosen from 8 that r²SCAN relaxed, by their energies, gaps, built-in fields and odd coordinations. It was quenched as InGaZnO₄, and Ga then replaced half of the In, evenly in depth and on the sites with fewer neighbours. r²SCAN aged it by keeping whichever of 601 local disturbances lowered it, and relaxed its atoms and its period at a fixed area. The glass rearranged on that replacement, with atoms moving by up to 2.3 Å, so a site may have other neighbours than in the InGaZnO₄ stack. It is one model of many possible local structures.", "method": "Plane-wave PAW DFT in our DFT code, with waves that fade out about a cutoff of 510 eV and end at 561, the one k-point (¼, ¼, ¼) and 0.01 eV of Gaussian smearing. A model of springs sketched routes for this step, with its possible partners and the sides from which they meet. A learned potential followed those, and proposed 4 routes. The meta-GGA r²SCAN took a single point at each one's top, and relaxed the ends of the lowest 3, with all atoms free in a fixed lattice. It ran a climbing-image nudged elastic band of five inner images on 1 of them. The screened hybrid HSE06 then relaxed that route's ends and band again. The values in the double range-separated hybrid HISS are single points on HSE06's structures. A charge's periodic images are removed by this study's own solution of Komsa and Pasquarello's model for layered dielectrics. A band edge is the bulk's in the same functional, lined up by the potential in its layer. Every functional's start, top and end were solved with a search for lower electronic states. This is one step at one site of one model, and another mechanism can be lower. The energies have no vibrations, tunnelling or temperature.", "known_errors": "Against 10 measured activation energies of H₂'s reaction with dangling bonds and of the H's loss, with zero-point terms, HSE06 was 0.35 eV off on average (16% of their size). That missed our marks, but beat predicting no change between like cases. The others' mean misses were: HISS 0.36 eV (17%), r²SCAN 0.39 eV (18%). At the Si and Ge of a channel, its barriers counted from H₂ in the gas were on average 0.33 eV too low (21%), and its energies to free an H atom 0.48 eV too high (18%). Some of the measured barriers count from H₂ dissolved in the oxide, which could move that first error by 0.1 eV (6%) either way. Those are all in Si, SiGe, SiC or SiO₂, and no other material's, passivant's or step's energy was checked. In 162 cases drawn at random, a wider search from another seed found a top over 0.1 eV lower in r²SCAN for 11, by up to 1.05 eV (65% of its barrier). In 124 cases, VASP's r²SCAN barrier on the same structures differed by 0.01 eV on average (0.9%).", "conventions": "The reaction energy is the end's less the start's. Each is this route's own local minimum, with the reactants or the products side by side, and their lowest form can lie well under it. Atoms keep their numbers in the clean stack, but for added ones and the site's own H, which follow those, and z runs across the layers. Each near atom is given in one periodic image, so a bond may cross the cell's edge. An IAO charge is an atom's charge in our DFT code's intrinsic atomic orbitals. This thin cell's gap is wider than the bulk's, so it can hold a carrier on atoms that it would leave in a thick layer.", "bonds_in_HSE06": {"broken": ["Ga11–H261", "Zn51–H261"], "formed": ["Ga11–Zn51", "O117–H261"]}, "barrier_eV": {"HSE06": 0.85, "HISS": 1.04, "r²SCAN": 0.81}, "reverse_barrier_eV": {"HSE06": 1.18, "HISS": 1.32, "r²SCAN": 1.09}, "reaction_energy_eV": {"HSE06": -0.34, "HISS": -0.28, "r²SCAN": -0.29}, "agreement_of_the_functionals": {"spread_of_the_barrier": "0.23 eV, or 27% of HSE06's barrier", "all_give_the_reaction_energy_one_sign": true}, "paths": {"HSE06": {"distance_along_it_angstrom": [0.0, 0.4, 0.96, 1.41, 2.06, 2.75, 3.38], "uncorrected_energy_eV": [0.0, 0.03, 0.36, 0.86, -0.06, -0.27, -0.3], "lengths_angstrom": {"Ga11–Zn51": [2.97, 2.96, 2.76, 2.62, 2.46, 2.44, 2.43], "Ga11–H261": [1.66, 1.66, 1.7, 1.88, 2.32, 2.63, 2.81], "Zn51–H261": [1.66, 1.64, 1.7, 1.91, 2.34, 2.74, 3.18], "O117–H261": [2.73, 2.52, 1.99, 1.43, 0.98, 0.97, 0.96], "Hf174–H261": [2.93, 2.96, 2.82, 2.64, 2.6, 2.67, 2.73]}}, "r²SCAN": {"distance_along_it_angstrom": [0.0, 0.69, 1.4, 1.95, 2.61, 3.21, 3.75], "uncorrected_energy_eV": [0.0, 0.13, 0.82, 0.08, -0.2, -0.25, -0.26], "lengths_angstrom": {"Ga11–Zn51": [2.95, 2.85, 2.58, 2.45, 2.41, 2.4, 2.4], "Ga11–H261": [1.65, 1.66, 1.87, 2.25, 2.58, 2.74, 2.95], "Zn51–H261": [1.65, 1.63, 1.89, 2.27, 2.64, 3.07, 3.47], "O117–H261": [2.74, 2.29, 1.44, 1.0, 0.97, 0.97, 0.97], "Hf174–H261": [2.94, 2.94, 2.66, 2.6, 2.67, 2.72, 2.77]}}}, "hydrogen's_vibrations_in_r²SCAN": {"moving_atoms_with_all_others_held": ["H261"], "harmonic_modes_per_cm": {"start": [496, 1062, 1780], "top": ["1105i", 880, 1192], "end": [483, 848, 3631]}, "zero_point_energy_to_add_eV": {"barrier": {"H": -0.078, "D": -0.055}, "reverse_barrier": {"H": -0.179, "D": -0.127}, "reaction_energy": {"H": 0.101, "D": 0.071}}}, "rates": {"about": "Estimates as (kT/h) exp(−barrier/kT), with any zero-point term above, and with no entropy or tunnelling. They are for atoms that already lie as at that end, so the supply of a reactant isn't in them. A barrier under 0.15 eV has none, nor has a path with no top between its ends, or an end that is held or that lies over a dip. The isotope ratio is from the harmonic partition functions of the modes above. An error of 0.1 eV is a factor of 18 at 125 °C, and of 6 at 400 °C.", "forward at 125 °C": {"log10_per_second": {"HSE06": 3.1, "HISS": 0.7, "r²SCAN": 3.7}, "spread_in_decades": 3.0, "rate_over_that_with_D_for_every_moving_H": 2.2}, "forward at 400 °C": {"log10_per_second": {"HSE06": 7.4, "HISS": 5.9, "r²SCAN": 7.7}, "spread_in_decades": 1.8, "rate_over_that_with_D_for_every_moving_H": 1.7}, "reverse at 125 °C": {"log10_per_second": {"HSE06": 0.2, "HISS": -1.5, "r²SCAN": 1.4}, "spread_in_decades": 2.9, "rate_over_that_with_D_for_every_moving_H": 5.2}, "reverse at 400 °C": {"log10_per_second": {"HSE06": 5.7, "HISS": 4.6, "r²SCAN": 6.3}, "spread_in_decades": 1.7, "rate_over_that_with_D_for_every_moving_H": 2.8}}, "electrons_in_HSE06": {"gap of amorphous InGa₃Zn₂O₈, eV": 2.86, "start": {"iao_charges": {"H261": -0.3, "Ga11": 0.9, "Zn51": 1.52, "Hf174": 1.54, "O117": -0.77}}, "top": {"iao_charges": {"H261": 0.06, "Ga11": 0.61, "Zn51": 1.42, "Hf174": 1.55, "O117": -0.78}, "localised orbitals over the valence edge of amorphous InGa₃Zn₂O₈": [{"eV": 0.68, "spin": "both", "filling": 1.0, "largest_shares": {"O117": 0.18, "H261": 0.16, "O191": 0.11, "Zn51": 0.11}}]}, "end": {"iao_charges": {"H261": 0.39, "Ga11": 0.34, "Zn51": 1.3, "Hf174": 1.55, "O117": -0.8}, "localised orbitals over the valence edge of amorphous InGa₃Zn₂O₈": [{"eV": 1.19, "spin": "both", "filling": 1.0, "largest_shares": {"Zn51": 0.24, "Ga11": 0.24, "O191": 0.12, "O78": 0.06}}]}}, "ends_in_HSE06": {"start": [{"atom": "H261", "bonds_angstrom": {"Ga11": 1.656, "Zn51": 1.656}, "bond_angles_degrees": [127.6]}, {"atom": "Ga11", "bonds_angstrom": {"H261": 1.656, "O191": 1.77, "O78": 1.793, "O130": 1.857}, "bond_angles_degrees": [102.7, 105.5, 105.6, 106.6, 115.3, 119.5]}, {"atom": "Zn51", "bonds_angstrom": {"H261": 1.656, "O114": 2.01, "O209": 2.019, "O196": 2.051}, "bond_angles_degrees": [83.0, 84.2, 92.9, 98.5, 135.2, 139.9]}, {"atom": "Hf174", "bonds_angstrom": {"O201": 1.943, "O210": 2.004, "O117": 2.012, "O130": 2.013, "O89": 2.223}}, {"atom": "O117", "bonds_angstrom": {"Hf178": 1.944, "Hf174": 2.012}, "bond_angles_degrees": [135.4]}], "end": [{"atom": "H261", "bonds_angstrom": {"O117": 0.963}}, {"atom": "Ga11", "bonds_angstrom": {"O191": 1.831, "O78": 1.849, "O130": 1.987, "Zn51": 2.426}, "bond_angles_degrees": [94.2, 95.7, 108.6, 110.1, 115.4, 129.9]}, {"atom": "Zn51", "bonds_angstrom": {"O114": 1.993, "O209": 2.107, "Ga11": 2.426}, "bond_angles_degrees": [81.0, 127.0, 137.2]}, {"atom": "Hf174", "bonds_angstrom": {"O201": 1.944, "O130": 1.976, "O210": 1.991, "O89": 2.073, "O117": 2.274}}, {"atom": "O117", "bonds_angstrom": {"H261": 0.963, "Hf178": 2.161, "Hf174": 2.274}, "bond_angles_degrees": [107.9, 110.9, 133.1]}]}, "near_atoms_in_HSE06_angstrom": {"start": {"H261": [-0.48, -0.33, -0.71], "O117": [0.31, 0.31, 1.82], "Ga11": [-1.78, 0.68, -0.86], "Zn51": [0.56, -0.82, -1.91], "O130": [-2.33, 0.89, 0.91], "Hf174": [-1.49, -0.56, 2.03], "O114": [1.61, -2.17, -0.86], "Hf178": [2.15, -0.2, 2.22], "O210": [-0.97, -2.41, 1.48], "O113": [3.01, -0.1, 0.34], "O191": [-1.42, 2.3, -1.47], "O78": [-3.06, -0.3, -1.65], "O137": [1.9, -2.22, 1.95], "O196": [2.22, -0.15, -2.92], "Zn41": [-0.93, 3.74, -0.17], "O95": [-0.59, 0.31, -3.76], "O209": [0.55, -2.27, -3.31], "O85": [0.97, 3.94, 0.03], "O201": [-1.34, -0.25, 3.94], "Zn57": [2.35, 3.25, 1.19], "O193": [3.34, 1.56, 2.19], "O88": [1.69, 0.07, 4.2], "O89": [-3.53, -1.43, 2.16], "O73": [1.38, 3.49, 2.86], "Hf164": [0.13, 1.31, 4.72], "Hf173": [-1.9, -3.8, 2.95]}, "top, those over 0.1 Å from the start": {"H261": [0.0, 0.0, 0.0], "O117": [0.3, 0.09, 1.4], "Ga11": [-1.55, 0.61, -0.86], "Zn51": [0.53, -0.75, -1.68], "Hf174": [-1.59, -0.63, 2.01], "Hf178": [2.12, -0.23, 2.11], "O78": [-2.95, -0.28, -1.61], "O209": [0.51, -2.17, -3.2], "O201": [-1.25, -0.25, 3.88], "O88": [1.63, 0.13, 4.05]}, "end, those over 0.1 Å from the start": {"H261": [0.43, 0.91, 1.04], "O117": [0.43, 0.38, 1.84], "Ga11": [-1.51, 0.5, -0.95], "Zn51": [0.41, -0.82, -1.63], "O130": [-2.22, 0.88, 0.87], "Hf174": [-1.61, -0.63, 2.0], "Hf178": [2.43, -0.26, 2.36], "O95": [-0.63, 0.4, -3.94], "O209": [0.5, -2.2, -3.21], "Zn57": [2.39, 3.36, 1.19]}}, "run_times": ["r²SCAN relaxation in our DFT code (260 atoms): 227 s on 16 vCPUs (AMD EPYC).", "r²SCAN single point with a search for lower states in our DFT code, 4 runs (260 atoms): 168 to 214 s each on 32 vCPUs (AMD EPYC).", "sketches of the reaction's routes from a model of springs: 4 s on 2 vCPUs (AMD EPYC).", "searches for saddles and their ends with a learned potential, and not DFT (260 atoms): 34 s on one shared H100.", "r²SCAN single point in our DFT code, 4 runs (260 atoms): 56 to 82 s each on 16 vCPUs (AMD EPYC).", "r²SCAN relaxation of a reaction's end in our DFT code, 6 runs (260 atoms): 158 to 230 s each on 16 vCPUs (AMD EPYC).", "r²SCAN elastic band in our DFT code (260 atoms): 702 s on 32 vCPUs (AMD EPYC).", "HSE06 relaxation in our DFT code (260 atoms): 405 s on 32 vCPUs (AMD EPYC).", "HSE06 single point with a search for lower states in our DFT code (260 atoms): 1,134 s on 32 vCPUs (AMD EPYC).", "HSE06 relaxation of a reaction's end in our DFT code (260 atoms): 20 s on one H100.", "HSE06 relaxation of a reaction's end in our DFT code (260 atoms): 26 s on one H200.", "HSE06 elastic band in our DFT code (260 atoms): 132 s on one H100.", "HSE06 single point with a search for lower states in our DFT code, 3 runs (260 atoms): 62 to 72 s each on one H100.", "HISS single point with a search for lower states in our DFT code, 3 runs (260 atoms): 84 to 90 s each on one H200.", "HISS single point with a search for lower states in our DFT code (260 atoms): 1,857 s on 32 vCPUs (Intel Xeon).", "r²SCAN displacements of hydrogen in our DFT code, 3 runs (260 atoms): 345 to 383 s each on 16 vCPUs (AMD EPYC)."]}